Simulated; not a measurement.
{"formula": "AgHfCl6", "space_group": "C2/m", "property": "orbital make-up of the electronic states", "method": {"name": "r²SCAN+rVV10, with Löwdin's projections of the states", "program": "our DFT code", "known_error": "In our tests on 61 crystals, our DFT code and VASP agreed within 0.05 eV on a centre and 1 point on a share nine times in ten, but another choice of orbitals often changes a share by 10 to 60% of itself, and typically moves a centre by 0.1 eV, or by 0.3 for an early metal's d and 0.7 for a metal's p."}, "notes": ["Our DFT code projects the states on free atoms' orbitals, made orthogonal by Löwdin's method, and our own script averages over energy, so counts and shares are approximate.", "A shell's centre is the mean energy of the middle 80% of its filled states, over all its element's atoms, and its marks are the means around their 10% and 90% points. Its count includes its share of the bonds, so a formally empty shell has one too.", "Energies are from the valence-band top, and states are counted down to −12 eV, or −17 for Hf 5d and Cl 3p. A shell may have gaps between its marks, so its centre is a mean and needn't be a level. Weight in a distant band can pull a mark far out, and the centre too.", "The shares of the highest filled and the lowest empty state are means over any states that are degenerate with them. Those within 0.3 eV can differ, since a flatter band nearby can outweigh that state.", "The rest of the states lies in shells that aren't named, such as most elements' outer s, or in no orbital, as between the atoms. Most metals' empty p shells aren't projected on, so their neighbours' counts and shares take in part of that weight.", "These states are calculated without spin–orbit coupling, which would split Hf 5d.", "The remaining notes are on the crystal's structure and ground state.", "Without a U, the gap in r²SCAN+rVV10 of a compound with moments on an open d shell can be several times too narrow.", "r²SCAN+rVV10 can choose the wrong magnetic order, or give one to a crystal that really has none."], "caution": "The crystal's structure or ground state is in some doubt; see the notes after the results.", "structure": {"cell": {"a": 9.974, "b": 7.142, "c": 6.595, "beta": 111.34}, "sites": [["Ag", "2a", 0, 0, 0], ["Hf", "2c", 0, 0, 0.5], ["Cl", "4i", 0.2335, 0, 0.4748], ["Cl", "8j", 0.0766, 0.2402, 0.7937]], "relaxed_in": "r²SCAN+rVV10", "starting_structure": "a calculated one from the Alexandria database"}, "values": {"filled_shells": {"Ag 4d": {"electrons_per_atom": 9.5, "centre_eV": -3.32, "lower_mark_eV": -4.7, "upper_mark_eV": -1.5}, "Hf 5d": {"electrons_per_atom": 2.4, "centre_eV": null, "lower_mark_eV": null, "upper_mark_eV": -1.8}, "Cl 3p": {"electrons_per_atom": 5.4, "centre_eV": -2.05, "lower_mark_eV": -4.0, "upper_mark_eV": -0.6}}, "shares_within_0.3_eV_of_the_valence_band_top_percent": {"Cl 3p": 78, "Ag 4d": 20, "Hf 5d": 1, "the rest": 1}, "shares_within_0.3_eV_of_the_conduction_band_bottom_percent": {"Cl 3p": 65, "Ag 4d": 33, "Hf 5d": 1, "the rest": 1}, "shares_of_the_highest_filled_state_percent": {"Cl 3p": 76, "Ag 4d": 23, "the rest": 1}, "shares_of_the_lowest_empty_state_percent": {"Cl 3p": 64, "Ag 4d": 34, "Hf 5d": 1, "the rest": 1}}, "ground_state": {"method": "r²SCAN+rVV10", "program": "our DFT code", "energy_above_hull_meV_per_atom": 59, "magnetic_order": "antiferromagnetic"}, "notes_on_the_results": {"notes": ["Part of Hf 5d lies far down, among the s bands, which pull its lower mark down to −14.2 eV, and can pull its centre too, which comes out at −4.18 eV, so neither is given as a value.", "The remaining notes are on the crystal's structure and ground state.", "The crystal's relaxation moved far from the starting structure."]}, "run_times": {"this_property": ["Our DFT code, r²SCAN+rVV10 single point with density of states (16 atoms, 60 k-points, 480-point k-mesh for the density of states, spin-polarised): 52 s on 16 vCPUs (AMD EPYC)."]}}